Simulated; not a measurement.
{"capacitor": "A film of wurtzite GaN (0001), 8 cation planes thick, at the polar bulk's lattice, between N-ended NbN(111) electrodes", "model": "It's a periodic stack at 0 K, which starts as one domain with abrupt, coherent interfaces, though the search may move their outermost anions. One slab of the electrode joins the film's top to the next image's bottom, which shorts the capacitor. The cell's area is 8.8 Å², each plane has 1 of the film's cations, and the electrodes are strained onto it. Unless a change is named, the film starts stoichiometric, in whole bilayers. Polarisation is counted from the flat, layered form's, so it points to the metal-polar face.", "method": "Plane-wave PAW DFT in VASP 6.6.1 at 520 eV, with 16 irreducible k-points, Gaussian smearing of 0.15 eV and no spin. For each face the learned potential PET-MAD proposed structures, from a basin-hopping search of the registry and the outermost atoms' places, at one orientation of the electrode. Where it found several low ones, they were ranked by three DFT steps each, in a film of 6 cation planes whose middle was held as in the bulk. The whole stack's atoms and its third cell vector were then relaxed in r²SCAN+rVV10, with PET-MAD proposing the steps. Every other method is a single point on that structure. A barrier is the distance from the Fermi level to the film's band edge, extrapolated to its outermost cations along the straight line of the electrostatic potential at its middle's atoms, whose slope is the field. In a polar (001) fluorite that line is fitted with a tail from each face, which falls to 31% a plane, so its field is the one that the middle would have without the faces' distortions. r²SCAN+rVV10's edges are those of a crystal that repeats the film's middle, on a Γ-centred mesh and without spin–orbit coupling. Each other method's edges are those, moved by its difference from r²SCAN+rVV10 in the bulk. r²SCAN+rVV10, PBEsol, LDA and RPBE, whose gaps are too small, are each self-consistent in the whole stack. The values with HSE06's edges keep r²SCAN+rVV10's potential and Fermi level in the stack. The polarisation is the Berry phase of the crystal that repeats the middle, and the displacement field adds the electrons' response to the film's field, by PBEsol's optical permittivity. A layer's offset is null where it lacks a fifth or more of the bulk's anions. A contact is a pair within 1.2 times the sum of its covalent radii, and isn't a bond where anions lie between two metals.", "known_errors": "These ideal interfaces miss our marks against measured ones, which are rough, oxidised and full of defects. Our 52 barriers with HSE06's edges are a mean of 0.6 eV (28%) off, counting three that we couldn't calculate as wholly wrong, and their changes between electrodes 0.47 eV (94%), with 71% of signs right. In GaN the Fermi level always came out too near the valence band, by up to 1.2 eV. In our own tests, HSE06 in the whole stack differed from its edges alone by a mean of 0.15 eV, and by up to 0.7 (25%). An electrode twice as thick moved two stacks' barriers by up to 0.07 eV (3%), and Quantum ESPRESSO matched VASP's PBEsol barriers to a mean of 0.01 eV (under 1%). The barriers' changes on switching also miss our mark. Eight are a mean of 0.7 eV (130%) from measured ones, which is worse than guessing no change. SrRuO₃'s screening length on BaTiO₃ is 2.1 and 3.4 times two measured ones. An electrode twice as thick moved two stacks' changes by 0.05 eV (14 and 10%). Faces of nearly the same energy can have very different barriers, and the search can miss a lower one. Between HfO₂, Hf₀.₅Zr₀.₅O₂ and ZrO₂ on one electrode, beyond the usual shift between those films, 30% of the barriers differed by over 0.25 eV (14% of their mean), and the worst by 2.5 eV, which can reverse the change on switching. So such a difference may come from the face that was found, and not from the film or electrode.", "numerical_checks": "The relaxation took 4 DFT points, and left a largest force of 0.022 eV/Å. A single point with spin ended with no moment over 0.05 µB. A finer k-mesh moves PBEsol's barriers by up to 0.007 eV (0.4% of its gap), and the voltage across the film from -0.348 to -0.338 V (by 3%).", "the_film's_bulk": {"lattice": "stress-free", "atoms_in_its_cell": 4, "that_cell's_r²SCAN+rVV10_edges_A": [3.181, 3.181, 5.181], "angles_deg": [90.0, 90.0, 120.0], "gaps_eV": {"r²SCAN+rVV10": 2.32, "PBEsol": 1.91, "LDA": 1.96, "RPBE": 2.01, "TASK": 3.0, "HSE06": 3.25}, "the_polar_phase's_r²SCAN+rVV10_polarisation_across_the_film_uC_per_cm2": 133.9, "its_PBEsol_optical_permittivity": 5.9}, "the_electrodes": {"crystal": "rock-salt NbN", "face": "N-ended NbN(111)", "r²SCAN+rVV10_bulk_a_b_c_A": [4.403, 4.403, 4.403], "principal_strains_to_fit_the_film_percent": [2.2, 2.2], "atomic_planes": 7, "atoms_in_its_first_plane": {"N": 1}}, "on_switching": {"about": "The downward state is the upward one inverted. Each polarity has its own lowest interfaces, so these include any change in their bonding or registry, which a real electrode may not follow. The effective screening length is ε₀ times the barrier's change over the displacement field's, and is negative where that bonding outweighs the imperfect screening.", "either_electrode": {"electron_barrier_with_the_polarisation_pointing_away_less_towards_it_eV": {"r²SCAN+rVV10": 0.44, "PBEsol": 0.35, "LDA": 0.36, "RPBE": 0.36, "the_methods_agree_in_sign": "yes", "PBEsol_on_a_finer_k-mesh": 0.34}, "r²SCAN+rVV10_effective_screening_length_A": 0.015}}, "polarised_upwards": {"outcome": "It stays polar, with 99% of the bulk's polarisation across its middle.", "between_the_outermost_cation_planes_A": 18.11, "barriers_at_the_bottom_and_top_eV": {"HSE06's edges on r²SCAN+rVV10's line-up": {"for_electrons": [1.9, 1.46], "for_holes": [1.37, 1.81]}, "r²SCAN+rVV10": {"for_electrons": [1.52, 1.09], "for_holes": [0.81, 1.24]}, "PBEsol": {"for_electrons": [1.23, 0.89], "for_holes": [0.69, 1.04]}, "LDA": {"for_electrons": [1.3, 0.95], "for_holes": [0.68, 1.04]}, "RPBE": {"for_electrons": [1.3, 0.94], "for_holes": [0.73, 1.09]}, "PBEsol_on_a_finer_k-mesh": {"for_electrons": [1.23, 0.89], "for_holes": [0.7, 1.04]}}, "upward_field_in_the_film_MV_per_cm": {"r²SCAN+rVV10": -2.4, "PBEsol": -1.9, "LDA": -2.0, "RPBE": -2.0}, "r²SCAN+rVV10_in_the_middle": {"upward_polarisation_of_its_structure_at_no_field_uC_per_cm2": 132.9, "upward_displacement_field_uC_per_cm2": 131.6, "strain_across_the_film_percent": -0.1}, "r²SCAN+rVV10_cation_planes_from_the_bottom": {"height_A": [0.0, 2.59, 5.18, 7.76, 10.35, 12.94, 15.53, 18.11], "cations'_offset_above_their_layer's_anions_A": [0.64, 0.63, 0.63, 0.63, 0.63, 0.63, 0.63, 0.63], "that_offset_in_the_bulk_A": [0.64, 0.64, 0.64, 0.64, 0.64, 0.64, 0.64, 0.64], "states_at_the_Fermi_level_per_eV_and_cation": [0.0032, 0.00023, 4.2e-05, 2.4e-05, 7.2e-05, 0.0003, 0.0015, 0.011], "cations'_mean_Bader_charge_e": [1.6, 1.62, 1.62, 1.62, 1.62, 1.62, 1.62, 1.64]}, "r²SCAN+rVV10_interfaces": {"bottom": {"outermost_cations_to_the_electrode's_first_plane_A": 2.44, "that_plane's_buckling_A": 0.0, "outermost_non-metals'_heights_beyond_those_cations_A": {"N": [0.64]}, "contacts_from_the_film_to_the_electrode": [{"pair": "N–Nb", "per_nm2": 11.4, "shortest_and_mean_A": [2.25, 2.25]}, {"pair": "Ga–Nb", "per_nm2": 34.2, "shortest_and_mean_A": [3.42, 3.42]}], "Bader_charge_of_the_electrode's_nearer_half_e_per_nm2": 2.7, "outermost_non-metals'_mean_Bader_charges_e": {"N": -1.5}, "search": "PET-MAD relaxed 192 structures, and DFT tried 4. In J/m² over the chosen one they had 0.00, 0.02, 0.14, 0.20 in r²SCAN+rVV10, roughly, and 0.00, 0.01, 0.09, 0.11 on PET-MAD."}, "top": {"outermost_cations_to_the_electrode's_first_plane_A": 1.94, "that_plane's_buckling_A": 0.0, "outermost_non-metals'_heights_beyond_those_cations_A": {"N": [-0.63]}, "contacts_from_the_film_to_the_electrode": [{"pair": "Ga–N", "per_nm2": 11.4, "shortest_and_mean_A": [1.94, 1.94]}], "Bader_charge_of_the_electrode's_nearer_half_e_per_nm2": -4.27, "outermost_non-metals'_mean_Bader_charges_e": {"N": -1.61}, "search": "PET-MAD relaxed 192 structures, and DFT tried 2. In J/m² over the chosen one they had 0.00, 0.00 in r²SCAN+rVV10, roughly, and -0.00, 0.00 on PET-MAD."}}, "r²SCAN+rVV10_structure": {"formula": "Ga8N12Nb3", "cell_A": [[3.181, 0.0, 0.0], [-1.591, 2.755, 0.0], [1.585, -0.924, 29.282]], "atoms_x_y_z_A": "N 1.59 2.75 -4.49; Nb 1.60 0.92 -2.89; N 0.00 1.84 -2.44; N 1.59 0.92 -0.64; Ga 0.00 0.00 0.00; N 0.00 0.00 1.96; Ga 1.59 0.92 2.59; N 1.60 0.92 4.54; Ga 0.00 0.00 5.18; N 0.00 0.00 7.13; Ga 1.59 0.92 7.76; N 1.60 0.92 9.72; Ga 0.00 0.00 10.35; N -1.58 2.75 12.31; Ga 1.60 0.92 12.94; N 1.60 0.91 14.89; Ga -1.58 2.74 15.53; N -1.57 2.74 17.48; Ga 1.61 0.90 18.11; N 1.60 0.91 20.04; Nb 0.01 1.83 21.14; N 1.59 2.75 22.35; Nb 1.59 0.91 23.51"}}, "run_times": ["r²SCAN+rVV10 relaxation of the film's bulk crystal in VASP (4 atoms): 376 s on 32 vCPUs (AMD EPYC).", "r²SCAN+rVV10, PBEsol, LDA, RPBE, TASK band edges of the film's bulk crystal in VASP (4 atoms): 32 s on 32 vCPUs (AMD EPYC).", "HSE06 band edges of the film's bulk crystal in VASP (4 atoms): 191 s on 32 vCPUs (AMD EPYC).", "r²SCAN+rVV10 Berry phases and PBEsol optical permittivity of the film's bulk crystal in VASP (4 atoms): 230 s on 32 vCPUs (AMD EPYC).", "r²SCAN+rVV10 relaxation of an electrode's bulk crystal in VASP (8 atoms): 891 s on 16 vCPUs (AMD EPYC).", "search for an interface's structure with the learned potential PET-MAD, 2 runs (15 atoms): 104 to 120 s each on 32 vCPUs (AMD EPYC).", "first relaxation of a capacitor with the learned potential PET-MAD, 6 runs (19 to 23 atoms): 15 to 20 s each on 8 vCPUs (AMD EPYC).", "r²SCAN+rVV10 relaxation of a capacitor in VASP, with steps from PET-MAD, 6 runs (19 to 23 atoms): 289 to 523 s each on 32 vCPUs (AMD EPYC, Intel Xeon).", "r²SCAN+rVV10 single point of a capacitor in VASP, with Bader charges by critic2 (23 atoms): 184 s on 32 vCPUs (AMD EPYC).", "PBEsol, LDA, RPBE single points of a capacitor in VASP (23 atoms): 187 s on 32 vCPUs (AMD EPYC).", "PBEsol single point of a capacitor in VASP (23 atoms): 156 s on 32 vCPUs (AMD EPYC).", "r²SCAN+rVV10 single point of a capacitor with spin in VASP (23 atoms): 313 s on 32 vCPUs (AMD EPYC).", "single points of a capacitor in VASP, with no result: 282 s on 32 vCPUs (AMD EPYC).", "r²SCAN+rVV10 band edges and Berry phase of a crystal that repeats the film's middle in VASP (4 atoms): 35 s on 32 vCPUs (Intel Xeon)."]}